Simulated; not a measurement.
{"formula": "Ti5MoCo4", "space_group": "P4/mmm", "property": "relaxed structure and formation energy", "method": {"name": "r²SCAN", "program": "dft", "known_error": "On magnetic metals in our tests, it missed measured formation enthalpies by 0.08 eV per atom and volumes by 2% on average. Its competing phases and elements may have used any of our builds. Put on one zero, their energies agreed within 0.13 meV per atom in nine of ten, but about one magnetic run in fifty ended in another state."}, "notes": ["A learned potential took the relaxation's first steps, and DFT finished it. No distortion of lower symmetry was looked for, except any that an order of spins or orbitals brings, so the crystal may be unstable against one.", "The hull is built from a list of measured and predicted phases of these elements, in the same method. Most of those were relaxed by a learned potential and then loosely by DFT, which in a few left the potential's cell as it was.", "In our tests the cohesive energies of 22 transition metals missed by 0.4 eV per atom on average, and a compound carries its elements' errors in proportion.", "The states at the Fermi level are averaged over about 0.1 eV.", "A label such as Ti1 counts that element's sites, in the structure's order.", "The formation energy is relative to ω-Ti (lower in r²SCAN than its usual form), bcc Mo and ferromagnetic fcc Co (lower in r²SCAN than its usual form).", "Our list of phases has no other structure of this formula, so none was compared.", "r²SCAN puts the magnetic metals Cr, Fe and Co too low in energy beside many of their compounds, so one that has been made can seem unstable, most of all where that element is among its competing phases. In our tests, the formation energies of CoSb, Co₂P, Zr₂Co, HfCo₂, FeGe, FeSi and Cr₃Si lay about 0.1 to 0.2 eV per atom above measured ones, but those of Pt's alloys with Cr or Fe (CrPt₃, FePt, FePt₃ and Fe₃Pt) lay about as far below.", "r²SCAN can give a metal moments that are too large, or that the real one lacks, and can choose the wrong order."], "caution": "Some of these results are doubtful; see the notes after them.", "values": {"formation_energy_eV_per_atom": -0.325, "energy_above_hull_meV_per_atom": 25, "cohesive_energy_eV_per_atom": 5.12, "band_gap_eV": 0.0, "states_at_fermi_level_per_eV_per_atom": 0.66, "unenhanced_sommerfeld_coefficient_mJ_per_K2_per_mol_of_atoms": 1.54, "density_g_per_cm3": 6.85, "volume_Å3_per_atom": 13.84, "magnetic_order": "ferromagnetic", "kind_of_order_is_decided_in_this_method": false, "net_moment_μB_per_formula_unit": 3.0, "dimensions_of_bonding": 3, "is_polar": false, "nearest_neighbours_Å": {"Ti–Co": 2.58, "Ti–Mo": 2.67}, "neighbours": {"Ti1": "8 Co at 2.60 Å and 6 Ti (2 at 2.97 and 4 at 3.03 Å)", "Ti2": "8 Co (4 at 2.58 and 4 at 2.61 Å) and 6 Ti (1 at 2.97, 1 at 2.99 and 4 at 3.03 Å)", "Ti3": "4 Co at 2.64 Å, 4 Mo at 2.67 Å and 6 Ti (1 at 2.99, 4 at 3.03 and 1 at 3.19 Å)", "Mo": "8 Ti at 2.67 Å and 4 Mo at 3.03 Å", "Co1": "8 Ti (4 at 2.60 and 4 at 2.61 Å) and 6 Co (1 at 2.93, 1 at 2.96 and 4 at 3.03 Å)", "Co2": "8 Ti (4 at 2.58 and 4 at 2.64 Å) and 5 Co (1 at 2.93 and 4 at 3.03 Å)"}, "shortest_distances_of_other_pairs_Å": {"Mo–Co": 3.14}, "lowest_mixture_of_other_formulas": [{"formula": "TiCo", "space_group": "Pm-3m", "share_of_atoms": 0.8, "formation_energy_eV_per_atom": -0.408, "structure_is_from": "the Materials Project"}, {"formula": "Ti3Mo2", "space_group": "R-3m", "share_of_atoms": 0.125, "formation_energy_eV_per_atom": -0.101, "structure_is_by_analogy": true}, {"formula": "TiMo2", "space_group": "I4/mmm", "share_of_atoms": 0.075, "formation_energy_eV_per_atom": -0.147, "structure_is_from": "OQMD"}], "energy_above_that_mixture_meV_per_atom": 25}, "structure": {"cell": {"a": 3.027, "c": 15.102}, "sites": [["Ti", "1a", 0, 0, 0], ["Ti", "2g", 0, 0, 0.1964], ["Ti", "2g", 0, 0, 0.3943], ["Mo", "1d", 0.5, 0.5, 0.5], ["Co", "2h", 0.5, 0.5, 0.098], ["Co", "2h", 0.5, 0.5, 0.2921]], "relaxed_in": "r²SCAN", "before_relaxation": {"source": "a calculated one from the Alexandria database", "space_group": "P4/mmm", "cell": {"a": 3.048, "c": 14.727}, "sites": [["Ti", "1a", 0, 0, 0], ["Ti", "2g", 0, 0, 0.1953], ["Ti", "2g", 0, 0, 0.3937], ["Mo", "1d", 0.5, 0.5, 0.5], ["Co", "2h", 0.5, 0.5, 0.0965], ["Co", "2h", 0.5, 0.5, 0.2879]]}}, "notes_on_the_results": {"notes": ["The relaxed crystal is itself among the listed phases, one from Alexandria.", "The magnetic order is undecided, since the lowest states are too close to rank with confidence."]}, "run_times": {"relaxation_and_ground_state": ["The learned potential PET-OMat, first guess at the structure, which DFT may not use (10 atoms): 7 s on 4 vCPUs (Intel Xeon).", "r²SCAN single point, 20 runs: from 6 s (10 atoms, 256 k-points, light settings) to 40 s (20 atoms, 128 k-points, spin-polarised, light settings) on 4 vCPUs (AMD EPYC), summing to 8.2 min.", "r²SCAN single point, 11 runs (spin-polarised): from 12 s (20 atoms, 128 k-points, light settings) to 35 s (40 atoms, 64 k-points, light settings) on 16 vCPUs (AMD EPYC), summing to 3.5 min.", "r²SCAN relaxation, 4 runs (spin-polarised): from 18 s (10 atoms, 288 k-points, 6 steps) to 58 s (20 atoms, 338 k-points, 4 steps) on 16 vCPUs (AMD EPYC), summing to 2.1 min.", "r²SCAN single point (10 atoms, 256 k-points, spin-polarised, light settings): 36 s on 4 vCPUs (AMD EPYC).", "r²SCAN single point with band energies (10 atoms, 676 k-points, bands at 162 k-points, spin-polarised): 17 s on 16 vCPUs (AMD EPYC).", "Together these used 2.2 vCPU-hours."]}}